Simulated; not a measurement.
{"formula": "PbCd2MnCl8", "space_group": "P2/m", "property": "electric field gradients and quadrupole couplings", "method": {"name": "r²SCAN+U+rVV10 (U = 1.7 eV on Mn)", "program": "dft", "known_error": "In our tests on 74 crystals, none a known magnet or with a U, 83 quadrupole couplings lay typically 10% from the measured ones, but small ones can be far off, and in four salts with nearly degenerate d orbitals Fe's Mössbauer splittings were mostly 1.6 to 3 times too large."}, "notes": ["The gradients are for atoms at rest. Vzz is the tensor's principal value of largest size. A coupling is the size of eQVzz/h, for the isotope's tabulated quadrupole moment Q (Stone, IAEA, INDC(NDS)-0833, 2021). A site's number counts its element's sites in the structure's order.", "Spin–orbit coupling is left out, which can move the gradients at and beside Pb. In our tests it moved some heavy elements' by next to nothing, and Bi's in Bi₂Se₃ by over half.", "We haven't compared a gradient at Pb with measurement, so the known error doesn't cover it.", "The gradients are those of the magnetic state, whose order, uneven filling of the orbitals or slight distortion can give a site a gradient or an asymmetry that the structure's symmetry forbids. Where it makes a site's atoms differ, the largest is given. An NQR line leaves out the hyperfine field of that order, which would split it.", "The remaining notes are on the crystal's structure and ground state.", "In our tests on five chlorides and bromides, the gap in r²SCAN with a U was up to 1.5 eV too narrow.", "r²SCAN+U+rVV10 can choose the wrong magnetic order, or give one to a crystal that really has none."], "caution": "Some of these results are doubtful; see the notes after them.", "values": {"sites": {"Pb": {"Vzz_1e21_V_per_m2": -6.96, "asymmetry": 0.87}, "Cd": {"Vzz_1e21_V_per_m2": -1.91, "asymmetry": 0.76}, "Mn": {"Vzz_1e21_V_per_m2": 2.33, "asymmetry": 0.33, "isotope": "55Mn", "quadrupole_coupling_size_MHz": 18.6, "highest_NQR_line_MHz": 5.46}, "Cl1": {"Vzz_1e21_V_per_m2": -9.02, "asymmetry": 0.24, "Vzz_axis": "at 82° to its shortest bond (to Cd)", "isotope": "35Cl", "quadrupole_coupling_size_MHz": 17.8, "highest_NQR_line_MHz": 8.99}, "Cl2": {"Vzz_1e21_V_per_m2": -11.5, "asymmetry": 0.33, "Vzz_axis": "at 79° to its shortest bond (to Mn)", "isotope": "35Cl", "quadrupole_coupling_size_MHz": 22.8, "highest_NQR_line_MHz": 11.6}, "Cl3": {"Vzz_1e21_V_per_m2": -9.04, "asymmetry": 0.82, "Vzz_axis": "at 83° to its shortest bond (to Mn)", "isotope": "35Cl", "quadrupole_coupling_size_MHz": 17.9, "highest_NQR_line_MHz": 9.89}}}, "structure": {"cell": {"a": 6.02, "b": 7.99, "c": 6.346, "beta": 90.67}, "sites": [["Pb", "1a", 0, 0, 0], ["Cd", "2l", 0.5, 0.2611, 0.5], ["Mn", "1b", 0, 0.5, 0], ["Cl", "2m", 0.2703, 0, 0.6345], ["Cl", "2n", 0.2535, 0.5, 0.6646], ["Cl", "4o", 0.2465, 0.2778, 0.1591]], "relaxed_in": "r²SCAN+U+rVV10 (U = 1.7 eV on Mn)", "starting_structure": "a calculated one from the Alexandria database"}, "ground_state": {"method": "r²SCAN+U+rVV10", "program": "dft", "energy_above_hull_meV_per_atom": 44, "magnetic_order": "antiferromagnetic"}, "notes_on_the_results": {"notes": ["By Löwdin's projections, Cl1's p orbital along the axis of Vzz holds 1.96 electrons, and the two across it 1.83 each on average; Cl2's p orbital along the axis of Vzz holds 1.98 electrons, and the two across it 1.85 each on average; Cl3's p orbital along the axis of Vzz holds 1.96 electrons, and the two across it 1.82 each on average. These counts move charge from anions to cations, so they compare only between sites with like neighbours, and to about 0.03 electron. In our tests an imbalance of under 0.2 electron followed the gradient poorly.", "Where the asymmetry is near 1, Vzz's sign and axis say little."]}, "run_times": {"this_property": ["r²SCAN+U+rVV10 single point with electric field gradients (24 atoms, 72 k-points, spin-polarised): 75 s on 16 vCPUs (Intel Xeon).", "r²SCAN+U+rVV10 single point (24 atoms, 72 k-points, spin-polarised): 35 s on 16 vCPUs (AMD EPYC).", "Together these used 29 vCPU-minutes."]}}